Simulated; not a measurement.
{"formula": "NpAsTe", "space_group": "P2_1/m", "property": "relaxed structure and formation energy", "method": {"name": "r²SCAN+rVV10", "program": "dft", "known_error": "On compounds of Pa to Cm in our tests, with or without rVV10, it missed over 50 measured formation enthalpies by 0.07 to 0.08 eV per atom and 147 volumes by 2.2% on average. Its competing phases and elements may have used any of our builds."}, "notes": ["A learned potential took the relaxation's first steps, and DFT finished it. No distortion of lower symmetry was looked for, except any that an order of spins or orbitals brings, so the crystal may be unstable against one.", "In our tests the cohesive energies of Th to Cm missed by up to 1 eV per atom.", "The states at the Fermi level are averaged over about 0.1 eV.", "The formation energy is relative to α-Np, grey As and trigonal Te.", "A partly filled 5f shell has several states in r²SCAN, and a calculation can end in one that is up to 0.1 eV per atom above the lowest, with another gap and another ranking of the magnetic orders. In our tests, r²SCAN's volumes for metals with moments on uranium, plutonium or americium ran from 6% too small to 15% too large. An order of the 5f electrons can distort a crystal far more here than it really does: in our tests it strained a cubic one by 3.5%.", "The moments on neptunium are the spins alone, without the orbital moment, which opposes the spin and is usually as large or larger. The real moments on neptunium, and their order, may be quite different, and in many such metals they vanish.", "Neptunium has no stable isotope, so this crystal is radioactive.", "r²SCAN+rVV10 can give a metal moments that are too large, or that the real one lacks, and can choose the wrong order."], "caution": "Some of these results are doubtful; see the notes after them.", "values": {"formation_energy_eV_per_atom": -1.136, "energy_above_hull_meV_per_atom": 0, "cohesive_energy_eV_per_atom": 4.63, "band_gap_eV": 0.0, "states_at_fermi_level_per_eV_per_atom": 0.26, "unenhanced_sommerfeld_coefficient_mJ_per_K2_per_mol_of_atoms": 0.62, "density_g_per_cm3": 9.34, "volume_Å3_per_atom": 26.04, "magnetic_order": "antiferromagnetic", "kind_of_order_is_decided_in_this_method": true, "net_moment_μB_per_formula_unit": 0.0, "formation_energy_with_spin_orbit_eV_per_atom": -1.088, "band_gap_with_spin_orbit_eV": 0.0, "states_at_fermi_level_with_spin_orbit_per_eV_per_atom": 0.29, "dimensions_of_bonding": 3, "is_polar": false, "nearest_neighbours_Å": {"As–As": 2.74, "Np–As": 3.07, "Np–Te": 3.13}, "neighbours": {"Np": "4 As (1 at 3.07, 2 at 3.10 and 1 at 3.14 Å) and 5 Te (2 at 3.13, 2 at 3.14 and 1 at 3.39 Å)", "As": "2 As at 2.74 Å (98° apart) and 4 Np (1 at 3.07, 2 at 3.10 and 1 at 3.14 Å)", "Te": "5 Np (2 at 3.13, 2 at 3.14 and 1 at 3.39 Å)"}, "lowest_mixture_of_other_formulas": [{"formula": "Np2Te3", "space_group": "Pnma", "share_of_atoms": 0.556, "formation_energy_eV_per_atom": -1.386, "structure_is_by_analogy": true}, {"formula": "NpAs2", "space_group": "P2_1", "share_of_atoms": 0.333, "formation_energy_eV_per_atom": -0.942, "structure_is_by_analogy": true}, {"formula": "As", "share_of_atoms": 0.111}], "energy_above_that_mixture_meV_per_atom": -52}, "structure": {"cell": {"a": 4.162, "b": 4.134, "c": 9.082, "beta": 91.31}, "sites": [["Np", "2e", 0.239, 0.25, 0.2531], ["As", "2e", 0.7152, 0.25, 0.9994], ["Te", "2e", 0.2537, 0.25, 0.626]], "relaxed_in": "r²SCAN+rVV10", "before_relaxation": {"source": "a calculated one from the Materials Project", "space_group": "P4/nmm", "origin_choice": 2, "cell": {"a": 4.165, "c": 8.876}, "sites": [["Np", "2c", 0.25, 0.25, 0.2493], ["As", "2a", 0.75, 0.25, 0], ["Te", "2c", 0.25, 0.25, 0.6294]]}}, "notes_on_the_results": {"notes": ["The values with spin–orbit coupling rest on a further run, with no atom moved and the spins started along c. All the others leave it out. With Pa to Cm we haven't tested the coupling's effect on the formation energy against measurement, and it can differ much between functionals and between programs. The coupling's change in the states at the Fermi level is only rough, above all near a band's edge, since its tetrahedra aren't corrected for the bands' curvature.", "The hull is built from a list of measured and predicted phases of these elements, in the same method. Most of those were relaxed by a learned potential and then loosely by DFT, which in a few left the potential's cell as it was. Where a further search of such a phase's structure and magnetic order ended lower and lowers the hull, that result counts.", "The crystal's relaxation began in space group P4/nmm with 6 atoms in the primitive cell, and didn't keep that symmetry.", "Through its 4 As and 5 Te, Np shares faces with 4 Np, edges with 8 Np, and corners with 4 Np.", "The NpAs₂ in the mixture lies 38 meV per atom below a measured form, which is in space group P4/nmm (COD 1008990).", "Another structure of this formula, one from the Materials Project in space group P2_1/m too but with its atoms arranged differently, lies 6 meV per atom above the crystal.", "The relaxed crystal is itself among the listed phases, one from our own calculations.", "It has no gap, as the valence and conduction bands overlap, by at least 0.53 eV. DFT can miss strong correlation in the 5f bands of neptunium, so the real states at the Fermi level may be quite different.", "With spin–orbit coupling it has no gap, as the valence and conduction bands overlap by at least 0.47 eV. Without it there is none, as they overlap by at least 0.53 eV. The two overlaps come from different k-points, so a change in them needn't all be the coupling's."]}, "run_times": {"relaxation_and_ground_state": ["r²SCAN+rVV10 single point, 8 runs (6 atoms, spin-polarised): from 24 s (300 k-points, light settings) to 2.1 min (576 k-points) on 4 vCPUs (AMD EPYC), summing to 6.4 min.", "r²SCAN+rVV10 single point, 10 runs (spin-polarised): from 33 s (12 atoms, 150 k-points, light settings) to 5.6 min (6 atoms, 576 k-points) on 16 vCPUs (AMD EPYC), summing to 19 min.", "r²SCAN+rVV10 single point (12 atoms, 300 k-points, spin-polarised): 8.1 min on 32 vCPUs (AMD EPYC).", "r²SCAN+rVV10 relaxation, 10 runs (spin-polarised): from 50 s (6 atoms, 294 k-points, 5 steps) to 9.7 min (12 atoms, 126 k-points, 7 steps) on 16 vCPUs (AMD EPYC), summing to 36 min.", "r²SCAN+rVV10 single point with band energies, 3 runs (6 atoms, 576 k-points, spin-polarised): from 5.2 min (bands at 15 k-points) to 6.4 min (bands at 35 k-points) on 16 vCPUs (AMD EPYC), summing to 17 min.", "r²SCAN+rVV10 single point with density of states (6 atoms, 147 k-points, 1,176-point k-mesh for the density of states, spin-polarised): 2.7 min on 16 vCPUs (AMD EPYC).", "r²SCAN+rVV10+SOC single point with density of states (6 atoms, 147 k-points, 1,176-point k-mesh for the density of states): 17 min on 16 vCPUs (AMD EPYC).", "r²SCAN+rVV10+SOC single point with band energies (6 atoms, 147 k-points, bands at 13 k-points): 15 min on 16 vCPUs (AMD EPYC).", "Together these used 33 vCPU-hours."]}}